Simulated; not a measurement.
{"formula": "Ba2IrGa7", "space_group": "P-4m2", "property": "plasma frequency and Fermi velocity", "method": {"name": "r²SCAN", "program": "The DFT code and BoltzTraP2 26.3.1", "known_error": "In our tests on 28 metals, its plasma frequencies missed the measured ones by 13% in the median and were mostly too high, most of all in the magnets Fe and FeSn, at 1.7 and 2.6 times the measured."}, "notes": ["BoltzTraP2 interpolated the bands from 4158 irreducible k-points. The sums over the Fermi surface are at 300 K, without spin–orbit coupling. The plasma frequency is Drude's, unscreened. All electrons are taken to have one mean free path λ, which isn't calculated. Correlations that make electrons heavier are left out."], "values": {"plasma_frequency_eV": 3.73, "rms_fermi_velocity_1e5_m_per_s": 5.62, "resistivity_times_mean_free_path_1e-16_ohm_m2": 21.9, "lowest_plasma_frequency_eV": 2.61, "highest_plasma_frequency_eV": 4.18, "resistivity_times_mean_free_path_along_best_axis_1e-16_ohm_m2": 18.2, "resistivity_times_mean_free_path_along_worst_axis_1e-16_ohm_m2": 36.9}, "structure": {"cell": {"a": 4.525, "c": 10.637}, "sites": [["Ba", "2g", 0, 0.5, 0.244], ["Ir", "1a", 0, 0, 0], ["Ga", "1b", 0.5, 0.5, 0], ["Ga", "1c", 0.5, 0.5, 0.5], ["Ga", "1d", 0, 0, 0.5], ["Ga", "2g", 0, 0.5, 0.632], ["Ga", "2g", 0, 0.5, 0.8865]], "relaxed_in": "r²SCAN", "starting_structure": "a calculated one from the Alexandria database"}, "ground_state": {"method": "r²SCAN", "program": "dft", "energy_above_hull_meV_per_atom": 89, "magnetic_order": "none"}, "notes_on_the_results": {"notes": ["The plasma frequency is 4.18 eV in the ab plane and 2.61 along c, with a root mean square of 3.73. On their own k-mesh, these sums have 0.37 states per eV and atom at the Fermi level.", "The resistivity times λ is 18.2 × 10⁻¹⁶ Ω m² in the ab plane and 36.9 along c, with a harmonic mean of 21.9."]}, "run_times": {"this_property": ["r²SCAN single point with band energies (10 atoms, 196 k-points, bands at 42 k-points): 27 s on 4 vCPUs (AMD EPYC).", "r²SCAN single point with band energies, 11 runs (10 atoms, 196 k-points): from 11 s (bands at 234 k-points) to 62 s (bands at 2,079 k-points) on 16 vCPUs (AMD EPYC), summing to 6.1 min.", "BoltzTraP2, band interpolation and Boltzmann transport, 5 runs (10 atoms, 5 bands): from 3 s (42 irreducible k-points) to 17 s (1,507 irreducible k-points) on 4 vCPUs (Intel Xeon), summing to 36 s.", "BoltzTraP2, band interpolation and Boltzmann transport (10 atoms, 5 bands, 4,158 irreducible k-points): 83 s on 32 vCPUs (Intel Xeon).", "Together these used 2.4 vCPU-hours."]}}